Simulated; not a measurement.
{"formula": "Zr4N3", "space_group": "C2/m", "property": "shifts of the vibrations at Γ with pressure", "method": {"name": "harmonic modes at Γ, from force constants by perturbation theory in r²SCAN, in cells with 2% less and more volume, with the shape and atoms relaxed", "program": "The DFT code, with our own scripts for the modes and their slopes", "known_error": "In our only test on a metal, Sb, the slope was nearly twice the measured one, while in 14 insulators without moments, half of 62 measured slopes, all under 10 cm⁻¹ per GPa, were met within 0.4."}, "notes": ["A Grüneisen parameter is −d ln ν/d ln V, and a slope is that times the frequency over the bulk modulus, both at zero pressure and 0 K.", "In our tests, two codes' Grüneisen parameters differed by up to 0.15 for lines above 170 cm⁻¹, and mostly by up to 0.4 for those from 90 to 150, and none under 90 was compared. For a line near 90 cm⁻¹ that pressure softens fast, they were −5.9 and −4.4.", "In our tests on 20 non-magnetic metals in r²SCAN, 1.5 times the k-points along each axis changed the highest line's Grüneisen parameter by 3% or less in 18, and by 10 and 14% in the other two.", "The cell's angles change too, so the axes' changes needn't add up to the volume's.", "The k-points can move a metal's low modes far: in our tests a denser mesh raised one by half in one metal, and made a large imaginary one real in another."], "caution": "Some of these results are doubtful; see the notes after them.", "structure": {"cell": {"a": 10.785, "b": 3.262, "c": 5.615, "beta": 100.8}, "sites": [["Zr", "4i", 0.132, 0, 0.3681], ["Zr", "4i", 0.3735, 0, 0.1187], ["N", "2a", 0, 0, 0], ["N", "4i", 0.249, 0, 0.7534]], "relaxed_in": "r²SCAN", "starting_structure": "a calculated one from the Open Quantum Materials Database"}, "values": {"highest_mode_slope_cm-1_per_GPa": 3.9, "highest_mode_gruneisen_parameter": 1.52, "least_gruneisen_parameter_of_modes_from_50_cm-1": 0.7, "modes": [{"frequency_cm-1": 159, "symmetry": "Ag", "allowed_in": "Raman", "gruneisen_parameter": 1.6, "slope_cm-1_per_GPa": 1.2, "kinetic_energy_and_motion": "Zr 99%"}, {"frequency_cm-1": 172, "symmetry": "Bg", "allowed_in": "Raman", "gruneisen_parameter": 1.98, "slope_cm-1_per_GPa": 1.6, "kinetic_energy_and_motion": "Zr 100%"}, {"frequency_cm-1": 183, "symmetry": "Bu", "allowed_in": "infrared", "gruneisen_parameter": 1.57, "slope_cm-1_per_GPa": 1.4, "kinetic_energy_and_motion": "Zr 98%"}, {"frequency_cm-1": 184, "symmetry": "Ag", "allowed_in": "Raman", "gruneisen_parameter": 1.67, "slope_cm-1_per_GPa": 1.5, "kinetic_energy_and_motion": "Zr 99%"}, {"frequency_cm-1": 187, "symmetry": "Bg", "allowed_in": "Raman", "gruneisen_parameter": 0.7, "slope_cm-1_per_GPa": 0.6, "kinetic_energy_and_motion": "Zr 98%"}, {"frequency_cm-1": 189, "symmetry": "Au", "allowed_in": "infrared", "gruneisen_parameter": 1.54, "slope_cm-1_per_GPa": 1.4, "kinetic_energy_and_motion": "Zr 100%"}, {"frequency_cm-1": 233, "symmetry": "Ag", "allowed_in": "Raman", "gruneisen_parameter": 1.43, "slope_cm-1_per_GPa": 1.6, "kinetic_energy_and_motion": "Zr 96%"}, {"frequency_cm-1": 239, "symmetry": "Bu", "allowed_in": "infrared", "gruneisen_parameter": 1.53, "slope_cm-1_per_GPa": 1.8, "kinetic_energy_and_motion": "Zr 98%"}, {"frequency_cm-1": 273, "symmetry": "Ag", "allowed_in": "Raman", "gruneisen_parameter": 1.65, "slope_cm-1_per_GPa": 2.1, "kinetic_energy_and_motion": "Zr 100%"}, {"frequency_cm-1": 433, "symmetry": "Bu", "allowed_in": "infrared", "gruneisen_parameter": 2.1, "slope_cm-1_per_GPa": 4.3, "kinetic_energy_and_motion": "N 91%; stretches Zr–N"}, {"frequency_cm-1": 458, "symmetry": "Ag", "allowed_in": "Raman", "gruneisen_parameter": 1.77, "slope_cm-1_per_GPa": 3.9, "kinetic_energy_and_motion": "N 97%; stretches Zr–N"}, {"frequency_cm-1": 469, "symmetry": "Bu", "allowed_in": "infrared", "gruneisen_parameter": 1.7, "slope_cm-1_per_GPa": 3.8, "kinetic_energy_and_motion": "N 94%; stretches Zr–N"}, {"frequency_cm-1": 481, "symmetry": "Au", "allowed_in": "infrared", "gruneisen_parameter": 1.84, "slope_cm-1_per_GPa": 4.2, "kinetic_energy_and_motion": "N 94%; stretches Zr–N"}, {"frequency_cm-1": 506, "symmetry": "Ag", "allowed_in": "Raman", "gruneisen_parameter": 1.64, "slope_cm-1_per_GPa": 4.0, "kinetic_energy_and_motion": "N 97%; stretches Zr–N"}, {"frequency_cm-1": 513, "symmetry": "Bu", "allowed_in": "infrared", "gruneisen_parameter": 1.69, "slope_cm-1_per_GPa": 4.2, "kinetic_energy_and_motion": "N 95%; stretches Zr–N"}, {"frequency_cm-1": 522, "symmetry": "Bg", "allowed_in": "Raman", "gruneisen_parameter": 1.5, "slope_cm-1_per_GPa": 3.8, "kinetic_energy_and_motion": "N 98%; stretches Zr–N"}, {"frequency_cm-1": 523, "symmetry": "Au", "allowed_in": "infrared", "gruneisen_parameter": 1.51, "slope_cm-1_per_GPa": 3.8, "kinetic_energy_and_motion": "N 95%; stretches Zr–N"}, {"frequency_cm-1": 533, "symmetry": "Bu", "allowed_in": "infrared", "gruneisen_parameter": 1.52, "slope_cm-1_per_GPa": 3.9, "kinetic_energy_and_motion": "N 95%; stretches Zr–N"}], "bulk_modulus_GPa": 209, "percent_change_of_axes_for_1_percent_of_volume": {"a": 0.35, "b": 0.34, "c": 0.33}}, "ground_state": {"method": "r²SCAN", "program": "dft", "energy_above_hull_meV_per_atom": 1, "magnetic_order": "none"}, "notes_on_the_results": {"notes": ["If it's really a metal, free electrons largely hide the infrared lines.", "A separate calculation of its harmonic spectrum, by frozen waves, found no imaginary mode at its own wavevectors."]}, "run_times": {"this_property": ["r²SCAN relaxation in a fixed cell, 7 runs (7 atoms, 972 k-points): from 12 s (2 steps) to 26 s (4 steps) on 16 vCPUs (Intel Xeon), summing to 2.3 min.", "r²SCAN DFPT Γ-point phonons with their ground state, 3 runs (7 atoms, 972 k-points): 10 to 21 min each on 16 vCPUs, summing to 46 min.", "Together these used 13 vCPU-hours."]}}